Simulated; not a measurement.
{"formula": "LaIr2Ga2", "space_group": "P4/nmm", "property": "relaxed structure and formation energy", "method": {"name": "r²SCAN", "program": "our DFT code", "known_error": "On alloys and other crystals with few anions or none in our tests, it missed measured formation enthalpies by 0.05 eV per atom and volumes by 1.5% on average. Its competing phases and elements may have used any of our builds. Put on one zero, their energies agreed within 0.13 meV per atom in nine of ten, but about one magnetic run in fifty ended in another state."}, "notes": ["A learned potential took the relaxation's first steps, and DFT finished it. No distortion of lower symmetry was looked for, except any that an order of spins or orbitals brings, so the crystal may be unstable against one.", "The values with spin–orbit coupling rest on a further run, with no atom moved. All the others leave it out. In our tests on six compounds, our DFT code and VASP differed by 0.01 eV per atom on average in the coupling's effect on the formation energy.", "The hull is built from a list of measured and predicted phases of these elements, in the same method. Most of those were relaxed by a learned potential and then loosely by DFT, which in a few left the potential's cell as it was.", "In our tests the cohesive energies of 22 transition metals missed by 0.4 eV per atom on average, and a compound carries its elements' errors in proportion.", "The states at the Fermi level are averaged over about 0.1 eV.", "A label such as Ir1 counts that element's sites, in the structure's order.", "The formation energy is relative to double hcp La, fcc Ir and α-Ga."], "structure": {"origin_choice": 2, "cell": {"a": 4.311, "c": 10.186}, "sites": [["La", "2c", 0.25, 0.25, 0.2397], ["Ir", "2a", 0.75, 0.25, 0], ["Ir", "2c", 0.25, 0.25, 0.6297], ["Ga", "2b", 0.75, 0.25, 0.5], ["Ga", "2c", 0.25, 0.25, 0.8763]], "relaxed_in": "r²SCAN", "before_relaxation": {"source": "a calculated one from the Open Quantum Materials Database", "space_group": "P4/nmm", "origin_choice": 2, "cell": {"a": 4.331, "c": 10.278}, "sites": [["La", "2c", 0.25, 0.25, 0.24], ["Ir", "2a", 0.75, 0.25, 0], ["Ir", "2c", 0.25, 0.25, 0.6313], ["Ga", "2b", 0.75, 0.25, 0.5], ["Ga", "2c", 0.25, 0.25, 0.8761]]}}, "values": {"formation_energy_eV_per_atom": -0.823, "energy_above_hull_meV_per_atom": 0, "cohesive_energy_eV_per_atom": 5.59, "band_gap_eV": 0.0, "states_at_fermi_level_per_eV_per_atom": 0.41, "unenhanced_sommerfeld_coefficient_mJ_per_K2_per_mol_of_atoms": 0.96, "density_g_per_cm3": 11.63, "volume_Å3_per_atom": 18.93, "magnetic_order": "none", "formation_energy_with_spin_orbit_eV_per_atom": -0.807, "band_gap_with_spin_orbit_eV": 0.0, "states_at_fermi_level_with_spin_orbit_per_eV_per_atom": 0.43, "dimensions_of_bonding": 3, "is_polar": false, "nearest_neighbours_Å": {"Ir–Ga": 2.5, "La–Ir": 3.26}, "neighbours": {"La": "8 Ir (4 at 3.26 and 4 at 3.33 Å) and 8 Ga (4 at 3.27 and 4 at 3.42 Å)", "Ir1": "4 Ga at 2.50 Å, 4 Ir at 3.05 Å and 4 La at 3.26 Å [distorted cuboctahedron]", "Ir2": "5 Ga (1 at 2.51 and 4 at 2.53 Å) and 4 La at 3.33 Å", "Ga1": "4 Ir at 2.53 Å, 4 Ga at 3.05 Å and 4 La at 3.42 Å", "Ga2": "5 Ir (4 at 2.50 and 1 at 2.51 Å) and 4 La at 3.27 Å"}, "lowest_mixture_of_other_formulas": [{"formula": "La2Ir3Ga5", "space_group": "Ibam", "share_of_atoms": 0.571, "formation_energy_eV_per_atom": -0.831, "structure_is_from": "Alexandria"}, {"formula": "La2Ir5Ga2", "space_group": "R-3m", "share_of_atoms": 0.257, "formation_energy_eV_per_atom": -0.763, "structure_is_by_analogy": true}, {"formula": "LaIr3Ga2", "space_group": "P6/mmm", "share_of_atoms": 0.171, "formation_energy_eV_per_atom": -0.749, "structure_is_by_analogy": true}], "energy_above_that_mixture_meV_per_atom": -24}, "notes_on_the_results": {"notes": ["Another structure of this formula, one from OQMD in space group I4/mmm, lies 5 meV per atom above the crystal, which counts as a tie, and has nearly the same volume.", "The relaxed crystal is itself among the listed phases, one from OQMD.", "No lower state came from starting with parallel or opposed spins."]}, "run_times": {"relaxation_and_ground_state": ["The learned potential PET-MAD, first guess at the structure, which DFT may not use (10 atoms): 11 s on 4 vCPUs (AMD EPYC).", "Our DFT code, r²SCAN single point, 8 runs (10 atoms): from 11 s (192 k-points, light settings) to 24 s (192 k-points, spin-polarised, light settings) on 4 vCPUs (AMD EPYC), summing to 2.2 min.", "Our DFT code, r²SCAN single point, 4 runs (20 atoms, spin-polarised, light settings): from 15 s (98 k-points) to 24 s (96 k-points) on 16 vCPUs (AMD EPYC), summing to 72 s.", "Our DFT code, r²SCAN relaxation (10 atoms, 196 k-points, 5 steps): 21 s on 4 vCPUs (AMD EPYC).", "Our DFT code, r²SCAN single point with band energies (10 atoms, 256 k-points, bands at 126 k-points): 11 s on 16 vCPUs (AMD EPYC).", "Our DFT code, r²SCAN single point with density of states (10 atoms, 147 k-points, 1,176-point k-mesh for the density of states): 15 s on 4 vCPUs (AMD EPYC).", "Our DFT code, r²SCAN+SOC single point with density of states (10 atoms, 147 k-points, 1,176-point k-mesh for the density of states): 20 s on 16 vCPUs (AMD EPYC).", "Together these used 39 vCPU-minutes."]}}